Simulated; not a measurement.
{"film": "Rh", "face": "Rh(111)", "precursor": "[RhCl(CO)2]2", "co_reactants": ["O2", "CH3OH"], "about": "A calculated cycle of thermal atomic layer deposition (ALD), in growth on one face of the film itself, so it says nothing of nucleation on another material. Its values are calculated, and use a measurement only where they say so. The precursor and the process may never have been tried, and volatility wasn't calculated. * marks an adsorbed species, (g) a gas and (s) a solid. Formulas show which atoms are joined, and no multiple bonds.", "caveat": "In rev-vdW-DF2's tests of this slab with Cl, CO and an adatom, a finer k-mesh than the energies' moved an energy of adsorption by up to 0.01 eV (0.6%), a wider cell (where the site was the same) by 0.04 eV (2.1%), and more held layers by 0.06 eV (3.0%), where the percentages are of those energies' mean size. The clean slab has no moment in rev-vdW-DF2, but r²SCAN+rVV10 has a magnetic state that is 3 meV an atom lower, which isn't used.", "series": ["Thermal ALD on Rh(111) with O2 and then CH3OH, in which the metal's precursor changes", "Thermal ALD on Rh(111) from [RhCl(CO)2]2, in which the co-reactant changes", "Thermal ALD from [RhCl(CO)2]2 and O2 and then CH3OH, in which the film or its face changes"], "conditions": "[RhCl(CO)2]2 at 10 Pa for 2 s, then O2 at 100 Pa for 10 s, then CH3OH at 100 Pa for 10 s, each followed by 5 s in vacuum. Single RhCl(CO)2 units are in equilibrium with larger molecules, which are taken to land as such units with no barrier.", "method": {"slab": "The slab was cut from the crystal at rev-vdW-DF2's lattice (a = 3.811 Å), and is 6.6 Å thick, with its lowest 50% of atoms held.", "dft": "Plane-wave PAW DFT in our DFT code. Each adsorbed fragment and each step was calculated alone on a slab about 11 to 14 Å wide. Learned potentials proposed poses and paths, and rev-vdW-DF2 gave the structures and the adsorbates' harmonic vibrations. r²SCAN+rVV10, optB88-vdW and RPBE are single points on those. optB88-vdW is close kin to rev-vdW-DF2, so their agreement shows little. RPBE has no dispersion, and can leave a molecule unbound on those structures, which acts as a false barrier to its landing, so its kinetics means little for bulky precursors.", "network": "The steps were listed by rule: the loss of each ligand, the scissions of small fragments, chosen transfers of H and of ligands, and the ways to volatile products. A step outside that list may be faster. A metal complex or silane that any of our cycles doses is taken only in the pose in which it lands, even where a step makes it on the face. Some have a form that is lower by 0.2 to about 2 eV, so such a step can be far too slow. No step here joins C* to C2*, which can matter. ", "rates": "Harmonic transition-state theory, on the adsorbates' own modes less a saddle's lowest, with those under 50 cm⁻¹ raised to that, and ideal gases with their full entropy. There's no tunnelling, and equivalent paths count once. Diffusion and a molecule's landing in its adsorbed state are assumed to have no barrier. An atom joins or leaves a solid, with no barrier, as a bare adatom. On a flat face a lone one usually lies well above the solid, so the last ligand may leave more easily at a real step or island. A metal atom can also do so with one of the face's O, as at a kink, and in a further run with one halogen. Either can give etching, which may or may not be real. Where DFT's layers of a compound film's own elements, or of Al or Zn, gather into islands, atoms also pass straight between those and the solids, which can speed etching as well as growth, though a step's values are a lone adatom's. Other atoms first have to leave theirs.", "simulation": "Our own mean-field rate equations, with 15 sites a nm² and nothing fitted to measurements, ran from the clean face for up to 100 cycles. Residues can go on building up for thousands, so even a growth that isn't marked as still changing may later fall, or stop. By-products never return, one with a metal, Si or B but no C or H leaves no faster than its vapour pressure in that functional allows (where it isn't also a reactant, and the calculated solids and 100 Pa of O2 can make it up; RPBE's is often many powers of ten above the others', and can give false etching), and the face keeps its structure. In a cycle, residues stay on top and block the face, and a solid that their chemical potentials favour is only noted. The precursor was also run by itself, on the steps that all its cycles on this face share, and once more with its metal's carbides, nitrides, oxides and phosphides free to grow and one atomic layer of the film within reach. Any carbon of its own can also become graphite, with no barrier, in a third such run, and in no other. In those three its own O, and its N except on a nitride, are crowded as its other fragments are. No other solid has a surface of its own, so the model can miss the growth of an oxide that ends a real window. The cycles ended sooner only where they repeated exactly, or were very slow to integrate. Any others are marked as still changing if their deposit varied by over 5% plus 0.005 atoms a nm² in the last 30, unless they swing. A swing's mean can depend on the time steps. Bare foreign adatoms that are under 1e-20 a site name no solid, unless the face also holds islands of them, or bare carbon chains. A gas whose solids weren't calculated is assumed to have another halide's vapour pressure: RhCl3 takes RhI3's. In rev-vdW-DF2 at 300 °C, 37 pairs of one metal's like chlorides, bromides and iodides, of which at least one was under 100 Pa, differed by a mean 0.8 powers of ten (6% of the free energy of vaporisation), and Mo's and Rh's fluorides by up to 4.", "crowding": "A fragment's binding weakens as in DFT's layers of it, or of one with the same two or more atoms other than H, and steeply beyond the densest, which a small cell can make too sharp for a large ligand. Any other, and NH3, is raised by the layer's spreading pressure times its van der Waals footprint, and if it's volatile by at most its binding. Any attraction in DFT's layers is left out, unless single atoms gather into islands. A gas with a calculated vapour pressure counts as volatile above 1e-4 Pa, a sharp switch that can itself start or stop the growth. Only this cycle's own layers lend their curves, so another cycle on this face may crowd the same fragment differently. A molecule that may lie on top of the layer takes almost no room, so one that evaporates slowly can pile up past a layer. A metal complex's saddle is raised as its reactants are, and any other by the mean of its two sides. There are no hydrogen bonds between unlike species, so NH3 and H2O are hindered too much. In 5678 of our rev-vdW-DF2 calculations of a fragment or a saddle in a layer of another, made after this rule was chosen, the mean rise was 0.52 eV, and 0.80 eV by this rule, whose mean error was 0.50 eV (77% of the rises' mean size). 40% of those layers were of O, CO, Cl or F, and 75% on pure metals. A full layer can jam, since a step's products need their whole size in it, which can give a false lack of growth. Growth can be very sensitive to those sizes: making one residue 7% smaller cut one cycle's a hundredfold, and giving fragments that differ only in H their own sizes, in place of one, moved some onsets by over 200 K, in several functionals alike. The model also assumes that H crowds only H, that bare metal atoms crowd only each other, that a co-reactant's own O, N, halogen, Si, B, Al or Zn species crowd only each other (but for O beside a halide or oxide precursor), and that all the rest crowd each other. In DFT's layers those groups do crowd each other. The assumption stands in for a real layer's defects and for reactions on top of it, so the groups' amounts can add up to more than a real face holds. One further run has a single group."}, "checks_against_measurements": ["This model missed our pass mark against published processes (70% of each outcome right, and temperatures within 50 K, better than guessing their median and 75% in order). So did an earlier version, whose cases guided its changes. It ran at its own doses, on flat faces, and is fitted to no case, but wasn't built blind to any. Growth counted, self-limited or not, at any temperature that the paper tried, unless one foreign solid stayed favoured. The figures are rev-vdW-DF2's. Its new cases are too few for a pass. Of 6 processes that grew the metal, it grew it in 3, but all of those are just old cases with one more dose. In 6 that grew an oxide or a nitride, it grew no metal, but nothing else either. For 7 precursors, its temperatures of decomposition were a mean 219 K from the published ones (42% of the absolute temperature; +162 K with its sign), or 120 K (23%; +40 K) if their carbon can become graphite, against 85 K for guessing their median. Many of the published ones are only upper bounds, and one is disputed. On the old cases, which are no test of the changes, it grew the metal in 19 of the 24 that did (RPBE in 4, and rev-vdW-DF2 in 2 if every adsorbate crowds every other), and wrongly in 3 of the 11 that didn't. It was off by 78 K (16%; +58 K) in 18 lowest reported temperatures of growth, against 47 K for guessing, and by 267 K (50%; +255 K) in 8 of decomposition, or 126 K (24%; +37 K) with graphite, against 86 K. Temperatures outside 50 to 650 °C count as those ends, and without graphite 9 of the 15 precursors didn't decompose below 650 °C. Most of the processes that grew the metal burn the ligands of Ru, Rh or Ir, and none confirms the model's growth from a chloride, or of a silicide or an aluminide.", "Against the tabulated enthalpies of 26 whole reactions of 12 precursors (halides, carbonyls and RuO₄), for each molecule of precursor, the mean absolute error was 1.57 eV (47% of the mean size) in rev-vdW-DF2, 1.59 (47%) in r²SCAN+rVV10, 1.94 (57%) in optB88-vdW and 1.76 (52%) in RPBE. Every one was too far uphill in every method, so the methods' spread doesn't show this error. VASP repeated three of them in all but RPBE, and was a further 0.05 to 0.36 eV uphill (2% to 13% of the error). In rev-vdW-DF2, 93 differences between them of over 0.3 eV (5.1 on average) were 15% off, and 95% had the right sign. So rev-vdW-DF2 missed our pass mark (0.5 eV and 15%). For 3 that burn two precursors' ligands, the mean absolute error was 5.53 eV (8.9% of the mean size) in rev-vdW-DF2, 4.46 (7.1%) in r²SCAN+rVV10, 5.67 (9.1%) in optB88-vdW and 4.88 (7.8%) in RPBE. So rev-vdW-DF2 missed our pass mark (the same).", "Against 15 barriers of small molecules on Ru, Rh, Ir and NiAl, derived from measurements (three are those of functionals that match molecular beams, one of them RPBE), the mean absolute error was 0.41 eV (46% of the mean size) in rev-vdW-DF2, 0.50 (55%) in r²SCAN+rVV10, 0.35 (39%) in optB88-vdW and 0.16 (18%) in RPBE. On average rev-vdW-DF2 put the 7 from the gas 0.56 eV (77%) too low, the 5 splittings on the surface 0.29 eV (31%) too low and the 3 recombinations 0.28 eV (22%) too high. In rev-vdW-DF2, 29 differences between them of over 0.2 eV (0.87 on average) were 58% off, and 86% had the right sign. So rev-vdW-DF2 missed our pass mark (0.2 eV and 25%, with differences under 50% off and 85% right in sign). RPBE met it. Trends between faces are barely tested. No measured case had a halogen, a precursor or a large ligand, or was on Mo or a silicide.", "Against 9 binding energies of H, O and small molecules on Ru, Rh and Ir, derived from measurements, the mean absolute error was 0.33 eV (29% of the mean size) in rev-vdW-DF2, 0.49 (43%) in r²SCAN+rVV10, 0.33 (29%) in optB88-vdW and 0.29 (25%) in RPBE. In rev-vdW-DF2, all of them were too strong. RPBE's error is mostly that of NH₃ and two alkanes, which it binds too weakly or not at all. In rev-vdW-DF2, 7 differences between them of over 0.2 eV (0.61 on average) were 25% off, and 100% had the right sign. So rev-vdW-DF2 missed our pass mark (0.2 eV and 25%, with differences under 50% off and 85% right in sign). Trends between faces are barely tested. No measured case had a halogen, a precursor or a large ligand, or was on Mo or a compound."], "this_network": {"fragments": 50, "steps": {"with a saddle": 87, "with no saddle on their lowest proposed path": 3, "with an estimated top": 4, "dropped, since a fragment of theirs falls apart by itself": 1, "left out for want of a value": 1}, "layers": 11, "left_out": ["CH2* + O* → CH* + OH*"]}, "how_steps_are_given": "Each functional's list is the reaction energy and the barrier (electronic, in eV), and log10 of the rate constant per second at 200, 300 and 400 °C. All are for the bare face, and count from reactants that lie apart, so crowding changes them. A rate is the constant times each reactant's coverage, and a landing's is for one site at its dose's pressure. The bonds and the prefactor are rev-vdW-DF2's, and the prefactor goes with the electronic barrier at 300 °C. The lists of fastest steps rank only scissions, chosen transfers and desorption, and not additions or most other reverse steps, which may be faster.", "cycle": {"simulation": "rev-vdW-DF2's at 250 °C", "outcome": "self-limited growth", "its last cycle's balance for each Rh atom, to two figures, without traces but with side reactions, which an endless supply of gas can make huge": "0.44 [RhCl(CO)2]2(g) + 0.12 RhCl(CO)2(g) + 0.56 O2(g) → Rh(s) + 1.1 CO2(g) + 0.5 Cl2(g) + 0.88 CO(g)", "doubt": "For its gases to leave at 250 °C, the model's crowding has to weaken their binding: Cl2's by at least 2.6 eV. On a real face they may stay, or react in another way.", "route": "One closed route along that cycle's net flows, for one unit of Rh. Others run beside it, so its net reaction needn't be the balance. On balance this route takes up no O2 and CH3OH.", "net": {"reaction": "1/2 [RhCl(CO)2]2(g) → Rh(s) + 1/2 Cl2(g) + 2 CO(g)", "electronic energy, and free energy at 200, 300 and 400 °C with each gas at 1 bar, in eV": {"rev-vdW-DF2": [2.52, 1.08, 0.81, 0.54], "r²SCAN+rVV10": [2.77, 1.33, 1.06, 0.79], "optB88-vdW": [2.53, 1.08, 0.81, 0.54], "RPBE": [2.61, 1.17, 0.89, 0.63]}, "agreement": "The functionals agree on the sign at 300 °C, where they differ by up to 0.25 eV, or 28% of its mean size.", "by_other_methods": {"about": "Enthalpy at 298 K, partly from measurement. The gases and the solid's free atoms are in each method, in Gaussians, with rev-vdW-DF2's vibrations. The atoms condense by their elements' measured enthalpies of sublimation (CRC Handbook, 2000), and a compound forms from its elements in rev-vdW-DF2. It has no spin–orbit coupling, whose lowering of a heavy atom would put deposition further downhill. No rate or simulation uses it. Against the tabulated enthalpies of 12 reductions of gaseous halides and oxides by H₂, the mean absolute error was 0.46 eV (20% of the mean size) in ωB97M-V, 0.55 (23%) in ωB97M(2) and 0.35 (15%) in CCSD(T). So ωB97M-V missed our pass mark (0.5 eV and 15%). On the 26 reactions by which the slabs' methods were checked, the mean absolute error was 0.72 eV (21% of the mean size) in ωB97M-V, 0.85 (25%) in ωB97M(2) and 0.32 (9.4%) in CCSD(T). On the 3 that burn ligands, the mean absolute error was 1.68 eV (2.7% of the mean size) in ωB97M-V, 1.68 (2.7%) in ωB97M(2) and 0.32 (2.1%) in CCSD(T) (on the 1 that gave a value). No scored case had Rh or Ir.", "enthalpy_at_25_°C_eV": {"ωB97M-V": 1.53, "ωB97M(2)": 2.15}}}, "doses": [{"dose": "[RhCl(CO)2]2", "sum": "1/2 [RhCl(CO)2]2(g) → Rh(s) + 2 CO(g) + Cl*", "steps": [{"step": "[RhCl(CO)2]2(g) → 2 RhCl(CO)2*", "times": "1/2", "rev-vdW-DF2": [-4.76, 0.0, 3.6, 3.6, 3.5], "r²SCAN+rVV10": [-5.65, 0.0, 3.6, 3.6, 3.5], "optB88-vdW": [-4.65, 0.0, 3.6, 3.6, 3.5], "RPBE": [-2.03, 0.0, 3.6, 3.5, 2.6]}, {"step": "RhCl(CO)2* → RhCl(CO)* + CO*", "rev-vdW-DF2": [-0.39, 0.29, 10.1, 10.6, 11.0], "r²SCAN+rVV10": [-0.37, 0.31, 9.8, 10.4, 10.8], "optB88-vdW": [-0.37, 0.27, 10.2, 10.7, 11.1], "RPBE": [-0.46, 0.26, 10.4, 10.9, 11.2], "bonds_at_the_saddle": "Rh–C 2.51 Å", "log10_prefactor": 13.1}, {"step": "RhCl(CO)* → RhCl* + CO*", "rev-vdW-DF2": [0.47, 0.49, 7.5, 8.4, 9.0], "r²SCAN+rVV10": [0.51, 0.51, 7.3, 8.2, 8.9], "optB88-vdW": [0.5, 0.53, 7.1, 8.1, 8.7], "RPBE": [0.54, 0.63, 6.1, 7.2, 8.0], "bonds_at_the_saddle": "Rh–O 2.75 Å", "log10_prefactor": 12.7}, {"step": "RhCl* → Rh* + Cl*", "rev-vdW-DF2": [-0.02, 0.23, 10.1, 10.5, 10.8], "r²SCAN+rVV10": [-0.03, 0.24, 10.0, 10.4, 10.8], "optB88-vdW": [0.03, 0.26, 9.7, 10.2, 10.6], "RPBE": [0.07, 0.32, 9.2, 9.7, 10.2], "bonds_at_the_saddle": "Rh–Cl 2.86 Å", "log10_prefactor": 12.5}, {"step": "CO* → CO(g)", "times": "2", "rev-vdW-DF2": [2.1, 2.1, -5.7, -1.9, 0.7], "r²SCAN+rVV10": [2.3, 2.3, -7.8, -3.7, -0.8], "optB88-vdW": [2.0, 2.0, -4.6, -1.0, 1.5], "RPBE": [1.58, 1.58, -0.2, 2.7, 4.6], "log10_prefactor": 16.6}, {"step": "Rh* → Rh(s)", "reaction_energy_eV": {"rev-vdW-DF2": -1.55, "r²SCAN+rVV10": -1.62, "optB88-vdW": -1.47, "RPBE": -1.36}}]}, {"dose": "O2", "sum": "Cl* → 1/2 Cl2(g)", "steps": [{"step": "2 Cl* → Cl2(g)", "times": "1/2", "note": "No minimum was found for Cl2*, whose pieces stand for it.", "rev-vdW-DF2": [4.38, 4.38, -30.0, -22.0, -16.4], "r²SCAN+rVV10": [5.01, 5.01, -36.7, -27.6, -21.2], "optB88-vdW": [4.31, 4.31, -29.2, -21.4, -15.9], "RPBE": [3.31, 3.31, -18.7, -12.7, -8.5], "log10_prefactor": 16.4}]}]}, "competing_reactions": {"fastest_steps_of_each_reactant_and_ligand": {"RhCl(CO)2*": [{"step": "RhCl(CO)2* → RhCl(CO)* + CO*", "values": "as above"}, {"step": "RhCl(CO)2* → Rh(CO)2* + Cl*", "rev-vdW-DF2": [-0.25, 0.23, 10.1, 10.5, 10.8], "r²SCAN+rVV10": [-0.31, 0.25, 9.9, 10.3, 10.7], "optB88-vdW": [-0.15, 0.24, 10.1, 10.5, 10.8], "RPBE": [-0.09, 0.19, 10.5, 10.9, 11.1], "bonds_at_the_saddle": "Rh–Cl 3.29 Å", "log10_prefactor": 12.6}, {"step": "RhCl(CO)2* + H* → Rh(CO)2* + HCl*", "note": "Its lowest proposed path only rose, with no saddle, so the barrier is a lower bound for that path.", "rev-vdW-DF2": [1.27, 0.7], "r²SCAN+rVV10": [1.42, 1.99, -5.5, -1.8, 0.8], "optB88-vdW": [1.28, 1.62, -1.6, 1.5, 3.6], "RPBE": [1.2, 1.36, 1.2, 3.8, 5.5], "log10_prefactor": 15.7}, {"step": "RhCl(CO)2* → RhCl(CO)2(g)", "rev-vdW-DF2": [3.58, 3.58, -19.3, -12.8, -8.3], "r²SCAN+rVV10": [4.14, 4.14, -25.3, -17.7, -12.5], "optB88-vdW": [3.53, 3.53, -18.9, -12.4, -8.0], "RPBE": [1.92, 1.92, -1.7, 1.7, 4.1], "log10_prefactor": 18.6}], "O2*": [{"step": "O2* → 2 O*", "rev-vdW-DF2": [-2.72, 0.09, 12.3, 12.4, 12.5], "r²SCAN+rVV10": [-2.93, 0.15, 11.6, 11.9, 12.0], "optB88-vdW": [-2.72, 0.08, 12.4, 12.5, 12.6], "RPBE": [-2.58, 0.11, 12.0, 12.2, 12.3], "bonds_at_the_saddle": "O–O 1.65 Å", "log10_prefactor": 13.2}, {"step": "O2* → O2(g)", "rev-vdW-DF2": [1.7, 1.7, -1.0, 2.1, 4.2], "r²SCAN+rVV10": [-1.1, 2.0, 4.1], "optB88-vdW": [1.73, 1.73, -1.3, 1.8, 3.9], "RPBE": [0.92, 0.92, 7.3, 8.9, 10.0], "log10_prefactor": 17.0}], "CH3OH*": [{"step": "CH3OH* → CH3OH(g)", "rev-vdW-DF2": [0.66, 0.66, 9.6, 10.7, 11.4], "r²SCAN+rVV10": [0.82, 0.82, 7.9, 9.2, 10.1], "optB88-vdW": [0.7, 0.7, 9.2, 10.3, 11.1], "RPBE": [0.03, 0.03, 13.0, 13.1, 13.1], "log10_prefactor": 16.5}, {"step": "CH3OH* → CH2OH* + H*", "rev-vdW-DF2": [-0.13, 0.68, 6.4, 7.4, 8.1], "r²SCAN+rVV10": [-0.22, 0.65, 6.8, 7.7, 8.4], "optB88-vdW": [-0.04, 0.79, 5.2, 6.4, 7.3], "RPBE": [0.12, 0.89, 4.1, 5.5, 6.5], "bonds_at_the_saddle": "C–H 1.47 Å", "log10_prefactor": 13.4}, {"step": "CH3OH* → CH3O* + H*", "rev-vdW-DF2": [-0.2, 0.81, 6.1, 7.2, 8.0], "r²SCAN+rVV10": [-0.3, 0.86, 5.6, 6.8, 7.7], "optB88-vdW": [-0.15, 0.85, 5.7, 6.9, 7.8], "RPBE": [0.04, 0.93, 4.8, 6.1, 7.1], "bonds_at_the_saddle": "O–H 1.56 Å", "log10_prefactor": 14.3}], "CO*": [{"step": "CO* → CO(g)", "values": "as above"}, {"step": "CO* → C* + O*", "rev-vdW-DF2": [0.96, 2.8, -16.9, -11.8, -8.2], "r²SCAN+rVV10": [0.79, 2.83, -17.2, -12.1, -8.4], "optB88-vdW": [1.0, 2.84, -17.4, -12.2, -8.5], "RPBE": [1.24, 3.04, -19.5, -13.9, -10.0], "bonds_at_the_saddle": "C–O 1.86 Å", "log10_prefactor": 12.8}]}, "the_precursor_alone": {"about": "One dose and purge of the precursor on the clean face at 400 °C, in rev-vdW-DF2's simulation.", "gases_given_off_less_taken_up_per_nm2": {"CO(g)": 460, "RhCl(CO)2(g)": -220, "Cl2(g)": 110, "[RhCl(CO)2]2(g)": -4.0, "Cl(g)": 0.0063}, "left_on_each_nm2": {"Cl*": 7.1}, "doubt": "For its gases to leave at 400 °C, the model's crowding has to weaken their binding: Cl2's by at least 2.1 eV. On a real face they may stay, or react in another way.", "one_of_its_routes": "RhCl(CO)2(g) → Rh(s) + 1/2 Cl2(g) + 2 CO(g)", "steps": [{"step": "RhCl(CO)2(g) → RhCl(CO)2*", "rev-vdW-DF2": [-3.58, 0.0, -1.6, 0.5, 2.0], "r²SCAN+rVV10": [-4.14, 0.0, -2.8, -0.5, 1.1], "optB88-vdW": [-3.53, 0.0, -1.8, 0.4, 1.8], "RPBE": [-1.92, 0.0, 1.5, 3.0, 3.6]}, {"step": "RhCl(CO)2* → RhCl(CO)* + CO*", "values": "as above"}, {"step": "RhCl(CO)* → RhCl* + CO*", "values": "as above"}, {"step": "RhCl* → Rh* + Cl*", "values": "as above"}, {"step": "CO* → CO(g)", "times": "2", "values": "as above"}, {"step": "2 Cl* → Cl2(g)", "times": "1/2", "values": "as above"}, {"step": "Rh* → Rh(s)", "values": "as above"}]}, "by_thermodynamics": {"about": "Each reactant's most favourable overall reaction by itself or with the film, whatever its rate, among the calculated solids and this network's gases, by rev-vdW-DF2's free energy at 300 °C.", "[RhCl(CO)2]2": {"reaction": "[RhCl(CO)2]2(g) → 2 Rh(s) + 2 C(s) + 2 CO2(g) + Cl2(g)", "electronic energy, and free energy at 200, 300 and 400 °C with each gas at 1 bar, in eV": {"rev-vdW-DF2": [-0.03, -0.9, -1.07, -1.24], "r²SCAN+rVV10": [0.23, -0.64, -0.81, -0.98], "optB88-vdW": [0.19, -0.68, -0.85, -1.02], "RPBE": [0.94, 0.07, -0.1, -0.27]}, "agreement": "The functionals agree on the sign at 300 °C, where they differ by up to 0.97 eV, or 137% of its mean size."}, "O2": {"reaction": "Rh(s) + O2(g) → RhO2(s)", "electronic energy, and free energy at 200, 300 and 400 °C with each gas at 1 bar, in eV": {"rev-vdW-DF2": [-2.83, -1.84, -1.65, -1.45], "r²SCAN+rVV10": [-3.03, -2.04, -1.85, -1.66], "optB88-vdW": [-3.05, -2.07, -1.87, -1.68], "RPBE": [-1.83, -0.85, -0.65, -0.46]}, "agreement": "The functionals agree on the sign at 300 °C, where they differ by up to 1.22 eV, or 81% of its mean size."}, "CH3OH": {"reaction": "CH3OH(g) → 1/4 CO2(g) + 3/4 CH4(g) + 1/2 H2O(g)", "electronic energy, and free energy at 200, 300 and 400 °C with each gas at 1 bar, in eV": {"rev-vdW-DF2": [-0.68, -0.99, -1.04, -1.09], "r²SCAN+rVV10": [-0.7, -1.01, -1.06, -1.11], "optB88-vdW": [-0.68, -0.99, -1.04, -1.1], "RPBE": [-0.78, -1.09, -1.15, -1.2]}, "agreement": "The functionals agree on the sign at 300 °C, where they differ by up to 0.11 eV, or 10% of its mean size."}}, "decomposition_in_the_gas": {"method": "Single points in Gaussian bases in our DFT code, on PBE0-D3(BJ) structures, for the single steps that a search with the learned potential OrbMol-v2 found likeliest. Saddles have transition-state theory's rates, and bonds that break without one a ceiling, from rejoining at every collision. The rates are for 10 Pa of the vapour in 100 Pa of N2, and are forward ones alone, so less is lost where the products rejoin. Surfaces, chains and routes of several steps aren't counted, and can be far faster. Against 5 measured rates of silanes' and aluminium alkyls' eliminations at high pressure, the rates were off by a mean factor of 18.1 in ωB97M-V, 19.8 in PBE0-D3(BJ) and 86.0 in r²SCAN-D4. As free-energy barriers, in ωB97M-V, 8 differences between them of over 0.2 eV (0.68 on average) were 29% off, and 100% had the right sign. So ωB97M-V missed our pass mark (tenfold, with differences under 50% off and 85% right in sign). No transition metal's rate was checked, nor the slowing at low pressure. These rates aren't in the simulation.", "[RhCl(CO)2]2": {"fastest_at_400_°C": "Rh2Cl2(CO)4 → Rh2Cl2(CO)3 + CO", "log10 of a ceiling on the calculated channels' forward rate per second at 200, 300 and 400 °C": {"ωB97M-V": [-3.2, 0.6, 3.3], "PBE0-D3(BJ)": [-6.4, -2.0, 1.1], "r²SCAN-D4": [-8.6, -3.8, -0.5], "ωB97M(2)": [-6.1, -1.8, 1.2]}, "notes_on_the_results": {"doubts": ["The splitting of Rh2Cl2(CO)4 isn't counted as decomposition. In ωB97M-V, under 0.1% of the formula units in 10 Pa are single RhCl(CO)2 at 100 °C, and 0.156% at 400 °C. The total lacks their reactions with each other, and the oligomers' own channels, but for a neutral ligand's loss."]}}, "O2": {"fastest_at_400_°C": "O2 → 2 O", "log10 of a ceiling on the calculated channels' forward rate per second at 200, 300 and 400 °C": {"ωB97M-V": [-48.3, -38.7, -32.0], "PBE0-D3(BJ)": [-49.1, -39.4, -32.5], "r²SCAN-D4": [-51.4, -41.2, -34.1], "ωB97M(2)": [-47.9, -38.4, -31.7], "CCSD(T)": [-45.8, -36.6, -30.2]}}, "CH3OH": {"fastest_at_400_°C": "CH3OH → CH3 + OH", "log10 of a ceiling on the calculated channels' forward rate per second at 200, 300 and 400 °C": {"ωB97M-V": [-27.2, -20.1, -15.0], "PBE0-D3(BJ)": [-26.3, -19.3, -14.4], "r²SCAN-D4": [-24.5, -17.9, -13.2], "ωB97M(2)": [-27.5, -20.3, -15.2], "CCSD(T)": [-26.8, -19.7, -14.8]}}}}, "simulated_growth": {"about": "Simulated every 25 °C. Growth is the metal's atoms a nm² in the last cycle, and counts from 0.15. It's unlimited, as in chemical vapour deposition, if it's over 30 or if a dose of the precursor by itself still deposits over a quarter as much after 200 to 1,900 s of it, on the shared steps, which lack any traps or routes that this cycle's add. That deposit may then still be changing, by tenfold or more. What one reactant deposits otherwise is named at about that share, and etching is a net loss of the metal. Such rates assume an endless supply of gas. Self-limited growth needn't be saturated, since the cycle may clear the residues that stop a reactant by itself. A window is where growth is self-limited, the metal's share of the deposit is within 9 at.% of the film's, the precursor doesn't go on depositing with its residues, and no foreign solid is named. One is named only if it's favoured at the end of every dose (in unlimited growth, of the precursor's), among the elements and the incomplete set of compounds, nearly all binary, that were calculated. The face also has to hold over one atom a nm² of each of its foreign elements, even if only in whole ligands, so a solid may be favoured within a window too. Of several, the one that gains most for each of its atoms is named, though another may be more stable. All four functionals put every checked deposition from a halide, a carbonyl or RuO4 too far uphill, by about half of its enthalpy's mean size, so a lack of growth, or etching, may be false even where they agree.", "doubt": "The precursor's carbon has no sink in the model's main runs, so any that stays shuts the face, and limits the growth by assumption. A lack of deposition by the precursor alone, or a window's upper end, is therefore no sign that it's stable. In the other limit, if its carbon can also become graphite with no barrier, which may be too easy, the precursor alone first goes on depositing at 250 °C in rev-vdW-DF2. Only bare C atoms and chains become graphite, so any other fragments can jam the face, and delay that by over 100 K. RhCl3 (which is assumed to be as volatile as RhI3) or RhO2 leaves as fast as its vapour pressure in the model allows at 475 to 650 °C in rev-vdW-DF2; 550 to 650 °C in r²SCAN+rVV10; 525 to 650 °C in optB88-vdW; 350 to 400 °C in RPBE. That rate is an upper bound, and the pressure can be several powers of ten off, so any etching, onset or end of growth there is unsure. At 225 °C in rev-vdW-DF2; 275 to 300 °C in r²SCAN+rVV10; 225 to 250 °C in optB88-vdW the face grows under a layer of RhCl3*, whose volatility is assumed and whose size is rough, so that growth may be false.", "rev-vdW-DF2": {"outcomes": {"50 to 200 °C": "no growth of Rh, with solid RhO2 favoured", "225 to 250 °C": "self-limited growth", "275 to 325 °C": "no growth of Rh, with solid RhO2 favoured", "350 to 475 °C": "unlimited growth", "500 to 650 °C": "unlimited growth, with solid C favoured"}, "°C": [100, 150, 200, 250, 300, 350, 400], "Rh in a cycle": [0, 0, 0, 5.1, 0, 35, 230], "Rh from the precursor alone, with no sink for its carbon": [0.021, 0, 0.0092, 0.24, 3.5, 29, 220], "Rh from the precursor alone, if its residues can form solids, and its carbon graphite, with no barrier": [0.021, 0, 0.0092, 0.24, 3.5, 29, 220], "C left in broken ligands by its first dose": [0, 0, 0, 0, 0, 0, 0], "at_200_°C_where_the_cycles_give_no_growth": {"left_on_each_nm2": {"O*": 14}}}, "r²SCAN+rVV10": {"outcomes": {"50 °C": "no growth of Rh, with solid Rh2O3 favoured", "75 to 100 °C": "no growth of Rh, with solid RhO2 favoured", "125 to 150 °C": "no growth of Rh, with solid Rh2O3 favoured", "175 °C": "no growth of Rh, with solid RhO2 favoured", "200 to 225 °C": "no growth of Rh, with solid Rh2O3 favoured", "250 °C": "no growth of Rh, with solid RhO2 favoured", "275 to 325 °C": "self-limited growth", "350 °C": "no growth of Rh, with solid RhO2 favoured", "375 to 475 °C": "unlimited growth", "500 to 650 °C": "unlimited growth, with solid C favoured"}, "°C": [100, 150, 200, 250, 300, 350, 400], "Rh in a cycle": [0, 0, 0, 0.015, 2.0, 0, 18], "Rh from the precursor alone, with no sink for its carbon": [0.019, 0, 0, 0.009, 0.17, 2.2, 15], "Rh from the precursor alone, if its residues can form solids, and its carbon graphite, with no barrier": [0.019, 0, 0, 0.009, 0.17, 2.2, 15], "still_changing_in_the_last_cycle": "250 °C", "C left in broken ligands by its first dose": [0, 0, 0, 0, 0, 0, 0], "at_250_°C_where_the_cycles_give_no_growth": {"left_on_each_nm2": {"O*": 14, "RhCl3*": 0.093}, "most_limiting_step": "The face is still slowly filling with O, of which the doses remove less than they bring."}}, "optB88-vdW": {"outcomes": {"50 to 200 °C": "no growth of Rh, with solid RhO2 favoured", "225 to 250 °C": "self-limited growth", "275 to 325 °C": "no growth of Rh, with solid RhO2 favoured", "350 to 425 °C": "unlimited growth", "450 to 650 °C": "unlimited growth, with solid C favoured"}, "°C": [100, 150, 200, 250, 300, 350, 400], "Rh in a cycle": [0, 0, 0, 4.0, 0, 28, 170], "Rh from the precursor alone, with no sink for its carbon": [0, 0, 0.006, 0.18, 2.6, 22, 160], "Rh from the precursor alone, if its residues can form solids, and its carbon graphite, with no barrier": [0, 0, 0.006, 0.18, 2.6, 22, 160], "C left in broken ligands by its first dose": [0, 0, 0, 0, 0, 0, 0], "at_200_°C_where_the_cycles_give_no_growth": {"left_on_each_nm2": {"O*": 14}}}, "RPBE": {"outcomes": {"50 to 75 °C": "no growth of Rh, with solid RhO2 favoured", "100 °C": "no growth of Rh", "125 to 300 °C": "no growth of Rh, with solid RhO2 favoured", "325 to 650 °C": "unlimited growth"}, "°C": [100, 150, 200, 250, 300, 350, 400], "Rh in a cycle": [0, 0, 0, 0, 0, 1400, 2300], "Rh from the precursor alone, with no sink for its carbon": [0.0086, 0.23, 6.5, 89, 540, 1700, 2500], "Rh from the precursor alone, if its residues can form solids, and its carbon graphite, with no barrier": [0.0086, 0.23, 6.5, 89, 540, 1700, 2500], "C left in broken ligands by its first dose": [0, 0, 0, 0, 0, 0, 0], "at_300_°C_where_the_cycles_give_no_growth": {"left_on_each_nm2": {"O*": 8.2}, "most_limiting_step": "O2* → 2 O*, in the dose and purge of O2. Its barrier on the bare face is 0.11 eV. Made ten times faster both ways, it raises the growth a few cycles later from -0.0027 to 0.47, the most of 4 tried that pile up no residue. Over the last 20 of 200 more cycles the mean growth is 0.48 with that haste, and -0.0027 without."}}, "rev-vdW-DF2, if every adsorbate crowds every other": {"50 to 200 °C": "no growth of Rh, with solid RhO2 favoured", "225 to 250 °C": "self-limited growth", "275 to 325 °C": "no growth of Rh, with solid RhO2 favoured", "350 to 475 °C": "unlimited growth", "500 to 650 °C": "unlimited growth, with solid C favoured"}, "rev-vdW-DF2, if a metal atom can join or leave the film with one halogen, as at a kink": {"50 to 325 °C": "no growth of Rh, with solid RhO2 favoured", "350 to 475 °C": "unlimited growth", "500 to 650 °C": "unlimited growth, with solid C favoured"}}, "one_simulated_cycle": {"about": "Cycle 3 of rev-vdW-DF2's simulation at 250 °C, on each nm². Only the largest amounts are given.", "doses": [{"dose": "[RhCl(CO)2]2", "gases_given_off_less_taken_up": {"CO2(g)": 5.7, "CO(g)": 4.5, "[RhCl(CO)2]2(g)": -2.3, "RhCl(CO)2(g)": -0.59, "Cl2(g)": 0.07}, "left_after_its_purge": {"RhCl3*": 2.4, "Cl*": 1.1}}, {"dose": "O2", "gases_given_off_less_taken_up": {"Cl2(g)": 2.4}, "left_after_its_purge": {"O*": 5.7, "RhCl3*": 1.0, "Cl*": 0.35}}, {"dose": "CH3OH", "gases_given_off_less_taken_up": {"Cl2(g)": 0.099}, "left_after_its_purge": {"O*": 5.7, "Cl*": 0.96, "RhCl3*": 0.77}}]}, "simulated_window_up_to_400_°C": {"rev-vdW-DF2": "225 to 250 °C", "r²SCAN+rVV10": "275 to 325 °C", "optB88-vdW": "225 to 250 °C", "RPBE": "none", "agreement": "The functionals disagree on whether there is one.", "rev-vdW-DF2, if every adsorbate crowds every other": "225 to 250 °C", "rev-vdW-DF2, if the steps whose tops weren't found have no barrier": "225 to 250 °C", "rev-vdW-DF2, if a metal atom can join or leave the film with one halogen, as at a kink": "none", "what the precursor's own deposition leaves of each window if its carbon can also become graphite with no barrier": {"rev-vdW-DF2": "225 to 250 °C", "r²SCAN+rVV10": "275 to 325 °C", "optB88-vdW": "225 to 250 °C"}, "solids_within_a_cycle": "At 250 °C rev-vdW-DF2 favours solid RhO2 after O2, by 0.34 eV an atom; and RhO2 after CH3OH, by 0.20 eV an atom. The model keeps such atoms on top, for another dose to remove, so a real film may be less pure, or that solid."}}